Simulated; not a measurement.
{"formula": "Ca3Y2ScTe6", "space_group": "C2/m", "property": "orbital make-up of the electronic states", "method": {"name": "r²SCAN+rVV10, with Löwdin's projections of the states", "program": "our DFT code", "known_error": "In our tests on 61 crystals, our DFT code and VASP agreed within 0.05 eV on a centre and 1 point on a share nine times in ten, but another choice of orbitals often changes a share by 10 to 60% of itself, and typically moves a centre by 0.1 eV, or by 0.3 for an early metal's d and 0.7 for a metal's p."}, "notes": ["Our DFT code projects the states on free atoms' orbitals, made orthogonal by Löwdin's method, and our own script averages over energy, so counts and shares are approximate.", "A shell's centre is the mean energy of the middle 80% of its filled states, over all its element's atoms, and its marks are the means around their 10% and 90% points. Its count includes its share of the bonds, so a formally empty shell has one too.", "Energies are from the Fermi level, and states are counted down to −17 eV. A shell may have gaps between its marks, so its centre is a mean and needn't be a level. Weight in a distant band can pull a mark far out, and the centre too.", "Densities of states are of both spins, and are converged to about 5%, except beside narrow peaks and in dips. Those at the Fermi level are averaged over about 0.1 eV, so beside a steep edge they take in its tail.", "The rest of the states lies in shells that aren't named, such as most elements' outer s, or in no orbital, as between the atoms. Most metals' empty p shells aren't projected on, so their neighbours' counts and shares take in part of that weight.", "The empty d shell of Ca is projected on for the shares, and not for the counts.", "The d shells of Ca, Y and Sc are wide enough to take in part of the neighbours' states, so their weight in the filled states and at the Fermi level can be too high.", "These states are calculated without spin–orbit coupling, which would split Te 5p."], "values": {"filled_shells": {"Y 4d": {"electrons_per_atom": 2.2, "centre_eV": null, "lower_mark_eV": null, "upper_mark_eV": -0.2}, "Sc 3d": {"electrons_per_atom": 1.9, "centre_eV": -2.58, "lower_mark_eV": -7.0, "upper_mark_eV": -0.1}, "Te 5s": {"electrons_per_atom": 1.7, "centre_eV": -12.64, "lower_mark_eV": -13.0, "upper_mark_eV": -12.3}, "Te 5p": {"electrons_per_atom": 4.9, "centre_eV": -4.26, "lower_mark_eV": -5.5, "upper_mark_eV": -3.3}}, "states_at_the_fermi_level_per_eV_per_atom": 0.46, "mean_states_per_eV_per_atom_in_ranges_from_the_fermi_level": {"−1.5 to 0 eV": 0.17, "−0.3 to 0 eV": 0.41, "0 to 0.3 eV": 0.53, "0 to 1.5 eV": 0.83}, "shares_at_the_fermi_level_percent": {"Y 4d": 38, "Sc 3d": 33, "Ca 3d": 15, "Te 5p": 7, "the rest": 8}, "states_at_the_fermi_level_per_eV_per_atom_of_its_element": {"Ca 3d": 0.27, "Y 4d": 1.03, "Sc 3d": 1.82, "Te 5s": 0.004, "Te 5p": 0.06}}, "structure": {"cell": {"a": 19.13, "b": 4.34, "c": 8.793, "beta": 104.37}, "sites": [["Ca", "2a", 0, 0, 0], ["Ca", "4i", 0.3317, 0, 0.6656], ["Y", "4i", 0.3346, 0, 0.1683], ["Sc", "2c", 0, 0, 0.5], ["Te", "4i", 0.1619, 0, 0.5826], ["Te", "4i", 0.1677, 0, 0.0815], ["Te", "4i", 0.4997, 0, 0.7376]], "relaxed_in": "r²SCAN+rVV10", "starting_structure": "a calculated one from the Alexandria database"}, "ground_state": {"method": "r²SCAN+rVV10", "program": "our DFT code", "energy_above_hull_meV_per_atom": 44, "magnetic_order": "none"}, "notes_on_the_results": {"notes": ["Part of Y 4d lies far down, among the s bands, which pull its lower mark down to −9.6 eV, and can pull its centre too, which comes out at −3.51 eV, so neither is given as a value.", "Within 1.5 eV of the Fermi level the density of states, per eV and atom and averaged over about 0.1 eV, is highest (1.43) at the upper end of that range. Unaveraged, it is under 0.002, as in a gap or a very light band, from about −2.27 to −1.12 eV."]}, "run_times": {"this_property": ["Our DFT code, r²SCAN+rVV10 single point with density of states, 2 runs (12 atoms, 324 k-points, 2,048-point k-mesh for the density of states): 95 s to 3.3 min each on 16 vCPUs.", "Of these, the runs added for the analysis of the shells (methods run: r²SCAN+rVV10) used 25 vCPU-minutes.", "Of these, the runs added for the analysis of the Fermi level (methods run: r²SCAN+rVV10) used 53 vCPU-minutes.", "A calculation may also rest on runs that weren't added for it."]}}